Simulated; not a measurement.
{"formula": "Ca2Ni7", "space_group": "R-3m", "property": "surface energy and work function", "of": {"face": "(1 0 -1 1)", "terminations": ["Ca, with Ni at 0.22 Å, Ca at 0.44 Å and Ni at 0.68 Å beneath it as cut", "Ni, with Ca at 0.16 Å beneath it as cut"]}, "method": {"name": "r²SCAN on a slab", "program": "dft", "known_error": "In our r²SCAN tests on four faces of Fe and Ni, work functions were 0.25 to 1.0 eV too low, and Fe's mean surface energy matched measurement; other magnets' are untested."}, "notes": ["The slab was started in the crystal's magnetic order, and no other was tried at the face.", "The surface stress is rough: in our test on one face of a metal, it went from 0.8 to 1.9 N/m with the mesh and the thickness.", "The moments are sizes, for each element's outermost atoms, however deep those lie. Each is within a sphere whose radius is about 0.4 of its atom's shortest bond, so a change in that bond at the face changes the value by that alone.", "The slab's two sides differ, so its energy and stress are their means, and any pair of numbers is in the order of the terminations.", "The slab is bare and stoichiometric. A learned potential (PET-OMat) chose its cut and starting positions, from which r²SCAN relaxed it, with its middle held. A reconstruction may have been missed, and no other thickness was tried.", "The remaining notes are on the crystal's structure and ground state.", "r²SCAN can give a metal moments that are too large, or that the real one lacks, and can choose the wrong order."], "caution": "The crystal's structure or ground state is in some doubt; see the notes after the results.", "structure": {"cell": {"a": 4.935, "c": 35.652}, "sites": [["Ca", "6c", 0, 0, 0.352], ["Ca", "6c", 0, 0, 0.4488], ["Ni", "3a", 0, 0, 0], ["Ni", "6c", 0, 0, 0.1122], ["Ni", "6c", 0, 0, 0.2217], ["Ni", "9d", 0.5, 0, 0.5], ["Ni", "18h", 0.1659, 0.8341, 0.9419]], "relaxed_in": "r²SCAN", "starting_structure": "a calculated one from the Materials Project", "slab": {"atoms": 54, "thickness_A": 12.7, "surface_cell": {"a": 4.93, "b": 12.22, "gamma": 101.6}}}, "values": {"mean_surface_energy_J_per_m2": 1.55, "work_function_eV": [2.87, 3.54], "mean_tensile_surface_stress_averaged_over_directions_N_per_m": 1.9, "outer_atoms_move_out_from_slab_middle_A": [{"Ca": -0.08}, {"Ni": -0.18}], "moment_within_spheres_of_topmost_atoms_μB": [{"Ni": 0.65}, {"Ni": 0.67}], "their_moment_within_spheres_in_the_crystal_μB": [{"Ni": 0.61}, {"Ni": 0.47}]}, "ground_state": {"method": "r²SCAN", "program": "dft", "energy_above_hull_meV_per_atom": 0, "magnetic_order": "ferromagnetic", "kind_of_order_is_decided_in_this_method": false}, "notes_on_the_results": {"notes": ["The cut breaks 40.6 Ca–Ni (2.84 to 3.20 Å), 20.3 Ni–Ni (2.38 to 2.85 Å) and 5.1 Ca–Ca (3.14 to 3.45 Å) bonds per nm², for the two new faces together.", "Another cut of this face gives 1.55 J/m², as the mean of its two sides.", "The remaining notes are on the crystal's structure and ground state.", "The magnetic order is undecided, since the lowest states are too close to rank with confidence."]}, "run_times": {"this_property": ["The learned potential PET-OMat, first guess at the structure, which DFT may not use (18 atoms): 9 s on 4 vCPUs (Intel Xeon).", "The learned potential PET-OMat, screening and relaxations of candidate slabs, 3 runs (at most 96 atoms): from 56 s (1 face) to 3.6 min (13 faces) on 16 vCPUs (AMD EPYC), summing to 5.5 min.", "r²SCAN relaxation in a fixed cell, 2 runs (spin-polarised, cell with vacuum, 4 steps): 42 s (18 atoms, 64 k-points) and 73 s (36 atoms, 40 k-points) on 16 vCPUs (AMD EPYC).", "r²SCAN single point (18 atoms, 121 k-points, spin-polarised, cell with vacuum): 97 s on 4 vCPUs (Intel Xeon 6975P-C).", "r²SCAN single point, 4 runs (spin-polarised): from 60 s (18 atoms, 726 k-points) to 5.7 min (36 atoms, 462 k-points) on 16 vCPUs (AMD EPYC), summing to 11 min.", "r²SCAN relaxation in a fixed cell, 3 runs (54 atoms, 24 k-points, spin-polarised, cell with vacuum): from 4.7 min (4 steps) to 8.5 min (5 steps) on 16 vCPUs (AMD EPYC), summing to 20 min.", "r²SCAN single point, 4 runs (spin-polarised): from 3.1 min (18 atoms, 880 k-points) to 9.1 min (54 atoms, 55 k-points, cell with vacuum) on 16 vCPUs (AMD EPYC), summing to 28 min.", "Together these used 18 vCPU-hours.", "These runs were for 5 cuts of its faces together."]}}